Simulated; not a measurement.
{"formula": "VFe2Pd6", "space_group": "C2/m", "property": "relaxed structure and formation energy", "method": {"name": "r²SCAN", "program": "dft", "known_error": "On magnetic metals in our tests, it missed measured formation enthalpies by 0.08 eV per atom and volumes by 2% on average. Its competing phases and elements may have used any of our builds. Put on one zero, their energies agreed within 0.13 meV per atom in nine of ten, but about one magnetic run in fifty ended in another state."}, "notes": ["A learned potential took the relaxation's first steps, and DFT finished it. No distortion of lower symmetry was looked for, except any that an order of spins or orbitals brings, so the crystal may be unstable against one.", "The hull is built from a list of measured and predicted phases of these elements, in the same method. Most of those were relaxed by a learned potential and then loosely by DFT, which in a few left the potential's cell as it was.", "In our tests the cohesive energies of 22 transition metals missed by 0.4 eV per atom on average, and a compound carries its elements' errors in proportion.", "The states at the Fermi level are averaged over about 0.1 eV.", "A label such as Pd1 counts that element's sites, in the structure's order.", "The formation energy is relative to bcc V, ferromagnetic bcc Fe and fcc Pd (ferromagnetic in r²SCAN, unlike the real metal; the moments lower that metal by about 10 meV per Pd atom).", "r²SCAN puts the magnetic metals Cr, Fe and Co too low in energy beside many of their compounds, so one that has been made can seem unstable, most of all where that element is among its competing phases. In our tests, the formation energies of CoSb, Co₂P, Zr₂Co, HfCo₂, FeGe, FeSi and Cr₃Si lay about 0.1 to 0.2 eV per atom above measured ones, but those of Pt's alloys with Cr or Fe (CrPt₃, FePt, FePt₃ and Fe₃Pt) lay about as far below.", "r²SCAN can give a metal moments that are too large, or that the real one lacks, and can choose the wrong order."], "structure": {"cell": {"a": 8.563, "b": 3.895, "c": 8.111, "beta": 107.74}, "sites": [["V", "2a", 0, 0, 0], ["Fe", "4i", 0.3289, 0, 0.7716], ["Pd", "4i", -0.0001, 0, 0.678], ["Pd", "4i", 0.3325, 0, 0.4423], ["Pd", "4i", 0.3374, 0, 0.1027]], "relaxed_in": "r²SCAN", "before_relaxation": {"source": "a calculated one from the Alexandria database", "space_group": "C2/m", "cell": {"a": 8.613, "b": 3.91, "c": 8.162, "beta": 107.89}, "sites": [["V", "2a", 0, 0, 0], ["Fe", "4i", 0.3323, 0, 0.775], ["Pd", "4i", 0.0002, 0, 0.6793], ["Pd", "4i", 0.332, 0, 0.4425], ["Pd", "4i", 0.3362, 0, 0.1028]]}}, "values": {"formation_energy_eV_per_atom": -0.189, "energy_above_hull_meV_per_atom": 41, "cohesive_energy_eV_per_atom": 4.48, "band_gap_eV": 0.0, "states_at_fermi_level_per_eV_per_atom": 0.74, "unenhanced_sommerfeld_coefficient_mJ_per_K2_per_mol_of_atoms": 1.76, "density_g_per_cm3": 10.33, "volume_Å3_per_atom": 14.31, "magnetic_order": "ferrimagnetic", "kind_of_order_is_decided_in_this_method": true, "net_moment_μB_per_formula_unit": 5.28, "dimensions_of_bonding": 3, "is_polar": false, "nearest_neighbours_Å": {"V–Pd": 2.61, "Fe–Pd": 2.66}, "neighbours": {"V": "8 Pd (2 at 2.61, 4 at 2.67 and 2 at 2.75 Å) and 4 Fe at 2.78 Å [cuboctahedron]", "Fe": "10 Pd at 2.66 to 2.78 Å and 2 V at 2.78 Å [cuboctahedron]", "Pd1": "1 V at 2.61 Å, 3 Fe (2 at 2.68 and 1 at 2.69 Å) and 8 Pd at 2.71 to 2.89 Å [cuboctahedron]", "Pd2": "3 Fe (1 at 2.68 and 2 at 2.69 Å) and 9 Pd at 2.71 to 2.80 Å [cuboctahedron]", "Pd3": "4 Fe (1 at 2.66, 1 at 2.73 and 2 at 2.78 Å), 3 V (2 at 2.67 and 1 at 2.75 Å) and 5 Pd (2 at 2.70, 2 at 2.72 and 1 at 2.77 Å) [cuboctahedron]"}, "shortest_distances_of_other_pairs_Å": {"V–V": 3.89, "Fe–Fe": 3.89}, "lowest_mixture_of_other_formulas": [{"formula": "FePd2", "space_group": "I4/mmm", "share_of_atoms": 0.667, "formation_energy_eV_per_atom": -0.161, "structure_is_from": "Alexandria"}, {"formula": "VPd2", "space_group": "Immm", "share_of_atoms": 0.333, "formation_energy_eV_per_atom": -0.314, "structure_is_from": "the Materials Project"}], "energy_above_that_mixture_meV_per_atom": 23}, "notes_on_the_results": {"notes": ["The crystal lies 41 meV per atom above another structure of this formula, one from Alexandria in space group Fmmm. That structure has a formation energy of −0.229 eV per atom and 14.3 Å³ per atom, and is listed with 9 atoms in its primitive cell. On its own mesh of k-points, that structure's gap is zero in r²SCAN."]}, "run_times": {"relaxation_and_ground_state": ["The learned potential PET-OMat, first guess at the structure, which DFT may not use (9 atoms): 8 s on 4 vCPUs (AMD EPYC).", "r²SCAN single point (9 atoms, 72 k-points, spin-polarised): 3.4 min on 4 vCPUs (AMD EPYC).", "r²SCAN relaxation (9 atoms, 300 k-points, spin-polarised, 5 steps): 60 s on 16 vCPUs (AMD EPYC).", "r²SCAN single point, 4 runs (9 atoms, 240 k-points, light settings): from 9 s to 25 s (spin-polarised) on 4 vCPUs (AMD EPYC), summing to 66 s.", "r²SCAN single point, 15 runs (spin-polarised): from 5 s (9 atoms, 320 k-points, light settings) to 4.3 min (18 atoms, 378 k-points) on 16 vCPUs, summing to 8.7 min.", "r²SCAN relaxation, 2 runs (18 atoms, spin-polarised): 3.6 min (160 k-points, 13 steps) and 9.1 min (378 k-points, 11 steps) on 16 vCPUs (AMD EPYC).", "r²SCAN single point with band energies, 2 runs (9 atoms, 675 k-points, bands at 274 k-points, spin-polarised): 25 to 33 s each on 16 vCPUs (AMD EPYC).", "Together these used 6.6 vCPU-hours."]}}